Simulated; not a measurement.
{"formula": "La5SiTe4", "space_group": "I4/m", "property": "optical response and colour of a metal", "method": {"name": "r²SCAN+rVV10", "program": "dft", "known_error": "In our tests on 21 metals, its reflectance near 633 nm missed the measured one by 4 percentage points in the median, but by 19 to 28 in copper, TiN and AuAl₂, and in an earlier test by 38 in VN."}, "notes": ["The spectrum is that of independent particles, without local fields or spin–orbit coupling. The free electrons' damping isn't calculated, but taken as 0.1 eV. The transitions between bands are smeared by 0.1 eV, and their lifetimes, which would smooth peaks and dips, are left out.", "A reflectance is a flat surface's at normal incidence, and the colour is that of its mirror reflection in daylight. They and ε are means over polarisations. The film is free-standing and has that mean ε, and the sunlight is AM1.5G. The sphere is far smaller than the wavelength, and a value for a range is a mean over photon energy. The dip is the lowest clear local minimum from 390 to 750 nm, and its place is only rough.", "r²SCAN+rVV10 misplaces the f levels of La, so the transitions from or to them are unreliable.", "The lowest plasmon is taken as the first energy at which ε₁ rises through zero with an ε₂ under 2, or under 5 if that zero is sharp. The strongest peak of energy loss can lie far higher."], "values": {"unscreened_plasma_energy_of_free_electrons_eV": 3.85, "least_unscreened_plasma_energy_over_polarisations_eV": 3.71, "polarisation_of_plasmon_and_onset": "none, as they are those of the mean ε", "lowest_plasmon_eV": 1.27, "interband_onset_eV": null, "width_of_clear_window_above_plasmon_eV": 0.0, "reflectance_percent": {"450 nm": 26, "550 nm": 25, "633 nm": 24, "650 nm": 25}, "permittivity_at_633_nm": {"ε1": 4.0, "ε2": 5.2}, "dip_in_reflectance": {"wavelength_nm": 620, "reflectance_percent": 24}, "interband_ε2": {"0.5 eV": 8.3, "0.75 eV": 3.0, "1 eV": 2.0, "1.25 eV": 1.5, "1.5 eV": 3.8, "2 eV": 4.9, "3 eV": 5.9, "5 eV": 10}, "colour_CIELAB": {"L*": 57, "a*": 0, "b*": -2, "C*": 2}, "sunlight_absorbed_by_an_opaque_piece_percent": 62, "daylight_through_a_10_nm_film_percent": 58, "width_of_hyperbolic_range_eV": 0.0, "absorption_of_a_small_sphere_in_water_um2_per_um3": {"400 to 700 nm": 14, "700 to 1350 nm": 16}, "mean_interband_ε2_from_800_to_2500_nm": 2.9}, "structure": {"cell": {"a": 10.171, "c": 6.416}, "sites": [["La", "2a", 0, 0, 0], ["La", "8h", 0.2199, 0.4039, 0], ["Si", "2b", 0, 0, 0.5], ["Te", "8h", 0.0937, 0.6961, 0]], "relaxed_in": "r²SCAN+rVV10", "starting_structure": "a calculated one from the Alexandria database"}, "ground_state": {"method": "r²SCAN+rVV10", "program": "dft", "energy_above_hull_meV_per_atom": 9, "magnetic_order": "none"}, "notes_on_the_results": {"notes": ["The free electrons' plasma energy is 3.85 eV (3.7 across c and 4.1 along c). With the transitions between bands, the lowest plasmon lies at 1.27 eV, where the mean ε₁ rises through zero and ε₂, with the free electrons' part, is 2.2. With such a loss a zero counts only if its width is under a fifth of its energy, and this one's width is 0.17 eV, which depends on the assumed damping. By axis, the lowest plasmons are: 1.26 eV across c and 1.27 eV along c.", "Up to 8 eV, the mean ε₂ of the transitions between bands has a local peak of 9.9 at 4.6 eV. It is already over 1 at 0.3 eV, the lowest energy that is looked at, so no onset is given. It is over 1 at the plasmon, so no clear window, in which it would stay under 1, opens there.", "Between 0.5 and 5 eV, a small sphere of it in water absorbs with its most prominent peak at 1.15 eV, where its cross-section for each volume is 49 μm² per μm³ and ε is −3.3 + 1.9i for the polarisation that absorbs most. The sphere's plasmon needs ε₁ near −3.5 and a small ε₂.", "From 5.24 eV to 5.70 eV, ε₁ is negative for one polarisation and positive for another, and that is the widest of several such stretches. But to count as hyperbolic it has to be larger in size than ε₂ in both, and no such range is 0.05 eV wide. Within that stretch it comes nearest at 5.44 eV, where ε is −1.0 + 7.6i across c and 1.4 + 7.9i along c."]}, "run_times": {"this_property": ["r²SCAN+rVV10 single point with independent-particle optics (10 atoms, 180 k-points, 90-point k-mesh for the optics, 213 bands, k·p interpolation between the k-points): 2.6 min on 4 vCPUs (AMD EPYC)."]}}